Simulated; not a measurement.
{"formula": "Hf2PTe2", "space_group": "R-3m", "property": "plasma frequency and Fermi velocity", "method": {"name": "r²SCAN+rVV10", "program": "The DFT code and BoltzTraP2 26.3.1", "known_error": "In our tests on 28 metals, its plasma frequencies missed the measured ones by 13% in the median and were mostly too high, most of all in the magnets Fe and FeSn, at 1.7 and 2.6 times the measured."}, "notes": ["BoltzTraP2 interpolated the bands from 198 irreducible k-points. The sums over the Fermi surface are at 300 K, without spin–orbit coupling. The plasma frequency is Drude's, unscreened. All electrons are taken to have one mean free path λ, which isn't calculated. Correlations that make electrons heavier are left out."], "structure": {"cell": {"a": 3.805, "c": 29.564}, "sites": [["Hf", "6c", 0, 0, 0.3814], ["P", "3a", 0, 0, 0], ["Te", "6c", 0, 0, 0.2228]], "relaxed_in": "r²SCAN+rVV10", "starting_structure": "a calculated one, made by putting other elements into a structure from the Materials Project or the Crystallography Open Database and relaxing it with the learned potential PET-OMat"}, "values": {"plasma_frequency_eV": 3.92, "rms_fermi_velocity_1e5_m_per_s": 7.14, "resistivity_times_mean_free_path_1e-16_ohm_m2": 23.1, "lowest_plasma_frequency_eV": 1.76, "highest_plasma_frequency_eV": 4.64, "resistivity_times_mean_free_path_along_best_axis_1e-16_ohm_m2": 16.4, "resistivity_times_mean_free_path_along_worst_axis_1e-16_ohm_m2": 119}, "ground_state": {"method": "r²SCAN+rVV10", "program": "dft", "energy_above_hull_meV_per_atom": 0, "magnetic_order": "none"}, "notes_on_the_results": {"notes": ["The plasma frequency is 4.64 eV in the ab plane and 1.76 along c, with a root mean square of 3.92. On their own k-mesh, these sums have 0.28 states per eV and atom at the Fermi level.", "The resistivity times λ is 16.4 × 10⁻¹⁶ Ω m² in the ab plane and 119 along c, with a harmonic mean of 23.1."]}, "run_times": {"this_property": ["r²SCAN+rVV10 single point with band energies (5 atoms, 432 k-points, bands at 80 k-points): 13 s on 4 vCPUs (AMD EPYC).", "r²SCAN+rVV10 single point with band energies, 2 runs (5 atoms, 432 k-points): 10 s (bands at 198 k-points) and 11 s (bands at 320 k-points) on 16 vCPUs (AMD EPYC).", "BoltzTraP2, band interpolation and Boltzmann transport, 2 runs (5 atoms, 5 bands): 5 s (80 irreducible k-points) and 5 s (198 irreducible k-points) on 4 vCPUs (Intel Xeon).", "Together these used 7.1 vCPU-minutes."]}}